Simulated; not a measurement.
{"formula": "ZnTa2O6", "space_group": "P4_2/mnm", "property": "Seebeck coefficient against doping and temperature", "of": {"carriers": "electrons"}, "method": {"name": "Boltzmann equation at a constant relaxation time, on r²SCAN's bands with spin–orbit coupling", "program": "The DFT code and BoltzTraP2 26.3.1", "known_error": "In our only tests with gaps over 1 eV in r²SCAN, on three oxides and TiCoSb, whose gaps reach 2.2 eV, it fell short of all 14 measured coefficients, typically by a third. Our checks add no k-points between the lines that a note describes, so a value can occasionally be off by several times what they show, above all where many bands cross near an edge, as in a supercell."}, "notes": ["Each mass is that of one parabolic band with as many electrons and the same conductivity or Seebeck coefficient.", "The values without an axis are for grains of all orientations side by side.", "While one sign of carrier conducts, the coefficient depends on how the relaxation time changes with energy, and not on its length. The second set of values has scattering in proportion to the density of states, which in doped crystals missed measurements by more, nearly always falling short, and sometimes had the wrong sign.", "Doping only moves the Fermi level in the static crystal's bands, which is crude at 10²¹ per cm³. Phonon drag and polarons are left out, and whether the crystal can be so doped or so heated isn't calculated.", "The remaining notes are on the crystal's structure and ground state.", "In a wide-gap oxide of Ti, V, Nb, Ta, Mo or W, the gap in r²SCAN is typically 0 to 15% below the measured edge of absorption, by our tests."], "caution": "Some of these results are doubtful; see the notes after them.", "values": {"net_doping_per_cm3": [1e+18, 1e+19, 1e+20, 1e+21], "seebeck_coefficient_microvolt_per_K": {"300 K": [-695, -496, -298, -109], "600 K": [-758, -560, -361, -165], "900 K": [-790, -591, -393, -194]}, "seebeck_coefficient_with_scattering_by_density_of_states_microvolt_per_K": {"300 K": [-665, -468, -275, -95], "600 K": [-735, -537, -339, -143], "900 K": [-765, -567, -368, -169]}, "seebeck_coefficient_by_axis_microvolt_per_K": {"a": {"300 K": [-709, -511, -313, -119], "600 K": [-775, -577, -378, -182], "900 K": [-808, -610, -411, -212]}, "c": {"300 K": [-684, -486, -288, -100], "600 K": [-743, -544, -346, -148], "900 K": [-770, -572, -373, -173]}}, "conductivity_over_relaxation_time_1e18_per_ohm_m_s": {"300 K": [0.014, 0.14, 1.4, 15], "600 K": [0.015, 0.15, 1.5, 15], "900 K": [0.014, 0.14, 1.4, 13]}, "conductivity_over_relaxation_time_by_axis_1e18_per_ohm_m_s": {"a": {"300 K": [0.009, 0.09, 0.91, 10], "600 K": [0.01, 0.1, 1.0, 11], "900 K": [0.011, 0.11, 1.1, 11]}, "c": {"300 K": [0.025, 0.25, 2.5, 24], "600 K": [0.023, 0.23, 2.3, 22], "900 K": [0.02, 0.2, 2.0, 19]}}, "fermi_level_above_the_conduction_band_bottom_eV": {"300 K": [-0.14, -0.08, -0.02, 0.07], "600 K": [-0.33, -0.21, -0.09, 0.05], "900 K": [-0.54, -0.37, -0.19, 0.02]}, "conductivity_mass_in_electron_masses": {"300 K": [2.0, 2.0, 2.0, 1.9], "600 K": [1.9, 1.9, 1.9, 1.9], "900 K": [2.0, 2.0, 2.0, 2.1]}, "seebeck_mass_in_electron_masses": {"300 K": [4.7, 4.7, 4.7, 4.0], "600 K": [3.9, 3.9, 3.8, 3.5], "900 K": [3.3, 3.3, 3.3, 3.0]}, "highest_power_factor_over_relaxation_time_1e10_W_per_m_K2_s": {"300 K": 20, "600 K": 40, "900 K": 51}, "doping_at_that_power_factor_per_cm3": {"300 K": 5e+20, "600 K": 1e+21, "900 K": 1e+21}, "seebeck_coefficient_at_that_power_factor_microvolt_per_K": {"300 K": -160, "600 K": -168, "900 K": -194}, "gap_of_these_bands_eV": 3.43}, "structure": {"cell": {"a": 4.739, "c": 9.188}, "sites": [["Zn", "2a", 0, 0, 0], ["Ta", "4e", 0, 0, 0.332], ["O", "4f", 0.3109, 0.3109, 0], ["O", "8j", 0.2957, 0.2957, 0.323]], "relaxed_in": "r²SCAN", "starting_structure": "a calculated one from the Materials Cloud three-dimensional crystals database, as copied in the data set Massive Atomic Diversity"}, "ground_state": {"method": "r²SCAN", "program": "dft", "energy_above_hull_meV_per_atom": 7, "magnetic_order": "none"}, "notes_on_the_results": {"notes": ["The bands have a gap of 3.43 eV, against a gap of 3.45 eV without spin–orbit coupling.", "Within 0.3 eV of their bottom, the conduction bands have minima at Γ (one valley) and at Γ (one valley, 0.03 eV higher).", "The sums count the calculated bands' states within 1.2 eV of the band edges, with BoltzTraP2's limit on the Fermi function's argument (fd._FD_XMAX) set to 60. For the second set, our script finds the mean squared velocity at each energy in bins of 0.005 meV, on up to eight randomly shifted k-meshes.", "BoltzTraP2 interpolated the bands from 237 k-points that symmetry leaves distinct, and misses further points near the edges by about 1 meV. The crystal's lattice planes lie up to 9.2 Å apart, so each k-point near a band edge was put on a line of 12 across the zone, at right angles to those planes. As a check, the sums were repeated with lines of half as many, and with a Fourier series that is smoother from one line to the next, each time with other random shifts. That changes the given tables of Seebeck coefficients and conductivities by 2% or less, with a coefficient's size taken as at least 86 μV/K and at most 500.", "The highest power factor is sought among the dopings of 10¹⁷ to 10²¹ per cm³ that give the coefficient the carriers' own sign, and leave the Fermi level within 0.5 eV of the gap. At 900 K it is still rising at one of those limits.", "The remaining notes are on the crystal's structure and ground state.", "The crystal lies 7 meV per atom above another structure of this formula, a measured one (COD 2002311) in space group Pbcn."]}, "run_times": {"this_property": ["r²SCAN+SOC single point with band energies, 4 runs (18 atoms, 75 k-points): from 6 s (bands at 3 k-points) to 89 s (bands at 154 k-points) on 16 vCPUs, summing to 2.2 min.", "BoltzTraP2, band interpolation and Boltzmann transport, 3 runs (18 atoms, 16 bands): from 21 s to 30 s (both of those: 237 irreducible k-points) on 4 vCPUs (AMD EPYC), summing to 73 s.", "BoltzTraP2, band interpolation and search for valleys (18 atoms, 16 bands, 89 irreducible k-points): 2 s on 4 vCPUs (AMD EPYC).", "Together these used 40 vCPU-minutes."]}}